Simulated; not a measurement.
{"formula": "B5H11", "space_group": "P2_1/c", "property": "relaxed structure and formation energy", "method": {"name": "r²SCAN+rVV10", "program": "dft", "known_error": "On molecular and organic crystals with hydrogen in our tests, none with a Hubbard U, it put 14 formation energies 0.1 eV per atom below their measured enthalpies, and made volumes 5% too small, on average. Its competing phases and elements may have used any of our builds. Put on one zero, their energies agreed within 0.13 meV per atom in nine of ten, but about one magnetic run in fifty ended in another state."}, "notes": ["A learned potential took the relaxation's first steps, and DFT finished it. No distortion of lower symmetry was looked for, except any that an order of spins or orbitals brings, so the crystal may be unstable against one.", "The hull is built from a list of measured and predicted phases of these elements, in the same method. Most of those were relaxed by a learned potential and then loosely by DFT, which in a few left the potential's cell as it was.", "The formation energy leaves out zero-point energy, which matters with so much hydrogen.", "The cohesive energy is relative to free atoms, and not to free molecules.", "A label such as B1 counts that element's sites, in the structure's order.", "The formation energy is relative to α-rhombohedral B and H₂ molecules.", "Our list of phases has no other structure of this formula, so none was compared.", "In a crystal of molecules, the gap in r²SCAN+rVV10 was typically 35 to 45% narrower than by G₀W₀ in our tests."], "structure": {"cell": {"a": 6.767, "b": 8.157, "c": 11.714, "beta": 122.42}, "sites": [["B", "4e", -0.0112, 0.2138, 0.115], ["B", "4e", 0.1697, 0.1623, 0.2928], ["B", "4e", 0.2058, 0.0443, 0.1818], ["B", "4e", 0.4525, 0.1091, 0.3297], ["B", "4e", 0.4793, 0.1071, 0.1906], ["H", "4e", 0.0165, 0.1679, 0.5639], ["H", "4e", 0.0628, 0.2045, 0.7344], ["H", "4e", 0.1044, 0.1105, 0.3615], ["H", "4e", 0.1269, 0.1285, 0.0757], ["H", "4e", 0.1415, 0.5941, 0.6631], ["H", "4e", 0.2066, 0.6677, 0.4309], ["H", "4e", 0.3736, 0.2364, 0.3697], ["H", "4e", 0.3827, 0.5046, 0.2941], ["H", "4e", 0.4136, 0.6981, 0.1934], ["H", "4e", 0.4378, 0.2143, 0.1116], ["H", "4e", 0.4386, 0.5192, 0.0779]], "relaxed_in": "r²SCAN+rVV10", "before_relaxation": {"source": "a calculated one from the Materials Project", "space_group": "P2_1/c", "cell": {"a": 7.007, "b": 8.873, "c": 12.211, "beta": 120.07}, "sites": [["B", "4e", 0.0113, 0.2104, 0.125], ["B", "4e", 0.183, 0.1612, 0.2901], ["B", "4e", 0.2084, 0.05, 0.1808], ["B", "4e", 0.4459, 0.1044, 0.3162], ["B", "4e", 0.4664, 0.1024, 0.18], ["H", "4e", 0.0407, 0.182, 0.5745], ["H", "4e", 0.0878, 0.2133, 0.7381], ["H", "4e", 0.1218, 0.1169, 0.3593], ["H", "4e", 0.1372, 0.1286, 0.0811], ["H", "4e", 0.1423, 0.5767, 0.6643], ["H", "4e", 0.1756, 0.6735, 0.4129], ["H", "4e", 0.3802, 0.2252, 0.3582], ["H", "4e", 0.4105, 0.5051, 0.3145], ["H", "4e", 0.4222, 0.6816, 0.209], ["H", "4e", 0.4305, 0.2044, 0.1078], ["H", "4e", 0.4544, 0.5199, 0.0978]]}}, "values": {"formation_energy_eV_per_atom": -0.035, "energy_above_hull_meV_per_atom": 32, "cohesive_energy_eV_per_atom": 3.61, "band_gap_eV": 4.94, "gap_is_direct": false, "least_direct_gap_eV": 5.05, "density_g_per_cm3": 0.79, "volume_Å3_per_atom": 8.53, "magnetic_order": "none", "dimensions_of_bonding": 0, "is_polar": false, "nearest_neighbours_Å": {"B–H": 1.18}, "neighbours": {"B1": "4 H (2 at 1.19 to 1.20 and 2 at 1.38 to 1.42 Å) and 2 B at 1.81 and 1.86 Å (B–B–B 56°)", "B2 and B4": "3 H at 1.18 to 1.36 Å and 3 B at 1.72 to 1.81 Å", "B3": "2 H at 1.19 and 1.26 Å (115° apart) and 4 B at 1.72 to 1.87 Å", "B5": "3 H (2 at 1.19 and 1 at 1.37 Å) and 2 B at 1.73 and 1.87 Å (B–B–B 57°)", "H1, H3, H5, H6, H8, H10 and H11": "1 B at 1.18 to 1.20 Å", "H2, H7 and H9": "2 B at 1.28 to 1.38 Å (81 to 86° apart)", "H4": "2 B at 1.26 and 1.42 Å (87° apart)"}, "lowest_mixture_of_other_formulas": [{"formula": "B10H14", "space_group": "P2/c", "share_of_atoms": 0.75, "formation_energy_eV_per_atom": -0.088, "structure_is_from": "the Materials Project"}, {"formula": "H2", "space_group": "I4/mmm", "share_of_atoms": 0.25, "formation_energy_eV_per_atom": -0.004, "structure_is_from": "the Materials Project"}], "energy_above_that_mixture_meV_per_atom": 32}, "measured": ["Measured: density 0.745 g/cm³ (monoclinic, solid, below its melting point)."], "notes_on_the_results": {"notes": ["Through its 2 to 4 H, each B shares corners with 1 to 2 B (B–H–B 81 to 87°).", "The strongest bonds, judged by their lengths, form separate B₅H₁₁ groups, and the shortest contact between those is H–H at 2.37 Å. Between atoms other than H it is B–B at 3.65 Å.", "The relaxed crystal is itself among the listed phases, one from the Materials Project, and the Materials Project or the COD lists a sample in its space group.", "No moments survive from a start with parallel spins.", "The band gap is indirect, from Γ to the zone-boundary point k = (0.5, 0, 0). The least direct gap lies at Γ. Here k is in the reciprocal axes of the conventional cell."]}, "run_times": {"relaxation_and_ground_state": ["The learned potential PET-MAD, first guess at the structure, which DFT may not use (64 atoms): 22 s on 4 vCPUs (AMD EPYC).", "r²SCAN+rVV10 single point (64 atoms, 16 k-points, spin-polarised): 18 s on 16 vCPUs (AMD EPYC).", "r²SCAN+rVV10 relaxation, 3 runs (64 atoms): from 9 s (24 k-points, 2 steps) to 24 s (16 k-points, 14 steps) on 16 vCPUs (AMD EPYC), summing to 49 s.", "r²SCAN+rVV10 single point with band energies, 2 runs (64 atoms, 24 k-points): 6 s (bands at 10 k-points) and 15 s (bands at 37 k-points) on 16 vCPUs (AMD EPYC).", "Together these used 25 vCPU-minutes."]}}